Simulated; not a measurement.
{"formula": "Y6MgZn", "space_group": "I4/mmm", "property": "magnetic ground state among collinear orders", "method": {"name": "r²SCAN", "program": "dft", "known_error": "On metals with no moment on V to Ni or in an f shell in our tests, it told rightly whether a magnet has a net moment or is an antiferromagnet in 4 of 7, gave moments to 7 of 18 that have no magnetic order, and made weak magnets' moments several times too large. Its competing phases and elements may have used any of our builds. Put on one zero, their energies agreed within 0.13 meV per atom in nine of ten, but about one magnetic run in fifty ended in another state."}, "notes": ["The moments are spins alone, and a site's is that within a sphere whose radius is about 0.4 of its atom's shortest bond.", "A label such as Y2 counts that element's sites, in the structure's order.", "r²SCAN can give a metal moments that are too large, or that the real one lacks, and can choose the wrong order."], "caution": "Some of these results are doubtful; see the notes after them.", "structure": {"cell": {"a": 5.216, "c": 17.226}, "sites": [["Y", "4e", 0, 0, 0.2489], ["Y", "8g", 0, 0.5, 0.1084], ["Mg", "2a", 0, 0, 0], ["Zn", "2b", 0, 0, 0.5]], "relaxed_in": "r²SCAN", "starting_structure": "a calculated one from the Alexandria database"}, "values": {"magnetic_order": "antiferromagnetic", "kind_of_order_is_decided_in_this_method": true, "net_moment_μB_per_formula_unit": 0.0, "site_moments_μB": {"Y2": [0.28, -0.28]}, "list_of_orders": [{"order": "spins opposed in half of the Y2–Y2 pairs at 3.66 Å, none at 3.75 Å and none at 5.09 Å", "energy_meV_per_magnetic_atom": -12.9}, {"order": "the ground state's order (spins opposed in none of the Y2–Y2 pairs at 3.66 Å, all at 3.75 Å and all at 5.09 Å)", "energy_meV_per_magnetic_atom": -12.2}, {"order": "weak moments", "energy_meV_per_magnetic_atom": -11.7}, {"order": "parallel spins (0.2 to 0.6 μB on Y)", "energy_meV_per_magnetic_atom": 0}]}, "ground_state": {"method": "r²SCAN", "program": "dft", "energy_above_hull_meV_per_atom": 55}, "notes_on_the_results": {"notes": ["By their coarse meshes of k-points, the list's energies can be several meV off.", "Spins are parallel out to 3.69 Å, and opposed in all of the Y2–Y2 pairs at 3.73 Å and in all at 4.88 Å. The spins form alternating (001) layers, 3.7 to 4.9 Å apart.", "This is the lowest state found from 23 collinear starts. The list's distances and energies, per magnetic atom, are from rougher runs with fewer k-points, on the structure relaxed from parallel spins. With the two compared states relaxed and with the full k-points, this state lies 19.1 meV per magnetic atom below parallel spins. The order that is lowest in the list has no final run to set against this one, so the pattern of the opposed spins is in doubt. The list leaves out further states, from −10.5 up. The atoms that count as magnetic here are 2/3 of the Y."]}}